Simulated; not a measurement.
{"formula": "Ti2Pt2GaBi", "space_group": "I-42d", "property": "Bader charges", "method": {"name": "r²SCAN, with Bader's analysis of the density", "program": "our DFT code", "known_error": "In our tests on over 100 crystals, our DFT code's and VASP's mean charges of an element differed by 0.01 e in the median, and by about 0.3 e at most, in perchlorates, where our DFT code's match a calculation with all the electrons."}, "notes": ["A Bader charge is not an oxidation state: in a salt it's usually smaller, and in an alloy it also counts how the atoms share the space.", "Our own script averages the atoms' charges, and gives any maximum of the density on a bond between two like atoms of a non-metal or metalloid to those atoms.", "The values leave out spin–orbit coupling.", "The remaining notes are on the crystal's structure and ground state.", "In an intermetallic compound, boride, carbide or silicide of a transition metal, the gap in r²SCAN can be too wide as well as too narrow.", "With spin–orbit coupling a gap in r²SCAN is usually too narrow, so it needn't be nearer the real one than the gap without."], "structure": {"cell": {"a": 6.167, "c": 12.265}, "sites": [["Ti", "8c", 0, 0, 0.2428], ["Pt", "8d", 0.2298, 0.25, 0.125], ["Ga", "4a", 0, 0, 0], ["Bi", "4b", 0, 0, 0.5]], "relaxed_in": "r²SCAN", "starting_structure": "a calculated one from the Open Quantum Materials Database"}, "values": {"mean_charges_e": {"Ti": 1.53, "Pt": -1.74, "Ga": 0.4, "Bi": 0.01}, "mean_basin_volumes_Å3": {"Ti": 11.2, "Pt": 26.4, "Ga": 15.9, "Bi": 25.7}}, "ground_state": {"method": "r²SCAN", "program": "our DFT code", "energy_above_hull_meV_per_atom": 0, "magnetic_order": "none"}, "run_times": {"this_property": ["Our DFT code, r²SCAN single point with Bader charges (12 atoms, 200 k-points): 39 s on 4 vCPUs (AMD EPYC)."]}}